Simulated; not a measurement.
{"formula": "ZrOs2", "space_group": "P6_3/mmc", "property": "Bader charges", "method": {"name": "r²SCAN, with Bader's analysis of the density", "program": "our DFT code", "known_error": "In our tests on over 100 crystals, our DFT code's and VASP's mean charges of an element differed by 0.01 e in the median, and by about 0.3 e at most, in perchlorates, where our DFT code's match a calculation with all the electrons."}, "notes": ["A Bader charge is not an oxidation state: in a salt it's usually smaller, and in an alloy it also counts how the atoms share the space.", "Our own script averages the atoms' charges, and gives any maximum of the density on a bond between two like atoms of a non-metal or metalloid to those atoms.", "Electrons between the atoms, as in an electride, count as an atom's unless the density has a maximum there.", "The values leave out spin–orbit coupling."], "caution": "The crystal's structure or ground state is in some doubt; see the notes after the results.", "structure": {"cell": {"a": 5.197, "c": 8.585}, "sites": [["Zr", "4f", "1/3", "2/3", 0.0672], ["Os", "2a", 0, 0, 0], ["Os", "6h", 0.8277, 0.6554, 0.25]], "relaxed_in": "r²SCAN", "starting_structure": "a measured one from the Crystallography Open Database"}, "values": {"mean_charges_e": {"Zr": 1.68, "Os": -0.84}, "mean_basin_volumes_Å3": {"Zr": 13.1, "Os": 18.5}}, "ground_state": {"method": "r²SCAN", "program": "our DFT code", "energy_above_hull_meV_per_atom": 0, "magnetic_order": "none"}, "notes_on_the_results": {"notes": ["The remaining notes are on the crystal's structure and ground state.", "Learned potentials relaxed some other structures of this formula and put them higher, and DFT didn't calculate them, so one may still be lower."]}, "run_times": {"this_property": ["Our DFT code, r²SCAN single point with Bader charges (12 atoms, 600 k-points): 38 s on 4 vCPUs (AMD EPYC)."]}}